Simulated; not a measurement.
{"formula": "La3Ir", "space_group": "Pnma", "property": "vacancy", "of": {"defect": "Ir vacancy", "charge": 0}, "method": {"name": "r²SCAN supercell, relaxed in a fixed cell", "program": "dft", "known_error": "In 25 pure metals the vacancy's energy was 0.3 eV from the measured one on average and up to 1.1 eV off; no alloy or metallic compound was checked, and of magnetic compounds only two oxides, whose O vacancies were 0.3 and 0.9 eV too high."}, "notes": ["It is in a ferromagnetic supercell of 48 atoms that repeats every 10.0 Å.", "In the compound the chemical potential of Ir is at most its element's, and wherever it is lower, the vacancy costs less by as much.", "The values leave out spin–orbit coupling."], "caution": "The crystal's structure or ground state is in some doubt; see the notes after the results.", "structure": {"cell": {"a": 7.391, "b": 10.252, "c": 6.72}, "sites": [["La", "4c", 0.0483, 0.25, 0.1472], ["La", "8d", 0.1598, 0.0688, 0.6756], ["Ir", "4c", 0.3751, 0.25, 0.9345]], "relaxed_in": "r²SCAN", "starting_structure": "a calculated one from the Materials Project"}, "values": {"formation_energy_with_its_atom_put_in_its_element_eV": 2.43, "the_same_with_no_atom_moved_eV": 2.56, "element_as": "fcc Ir (space group Fm-3m)", "change_of_net_moment_muB": -0.5}, "ground_state": {"method": "r²SCAN", "program": "dft", "energy_above_hull_meV_per_atom": 0, "magnetic_order": "ferromagnetic"}, "notes_on_the_results": {"notes": ["Relaxing moves the nearest atoms: 6 La by 0.06 Å outwards on average.", "A learned potential (PET-OMat) gave DFT its first guess, and found no other low minimum by pushing the atoms around this vacancy.", "The remaining notes are on the crystal's structure and ground state.", "DFT often gives a metal weak moments that the real one lacks, so this one's may not be real."]}, "run_times": {"this_property": ["The learned potential PET-OMat, relaxations of a supercell with a vacancy (47 atoms, 1 defect position): 35 s on 16 vCPUs (AMD EPYC).", "r²SCAN relaxation in a fixed cell, 2 runs (12 k-points, spin-polarised): 3.9 min (48 atoms, 4 steps) and 10 min (47 atoms, 5 steps) on 16 vCPUs.", "r²SCAN single point, 4 runs (spin-polarised): from 50 s (16 atoms, 36 k-points) to 18 min (47 atoms, 90 k-points) on 16 vCPUs, summing to 48 min.", "Together these used 17 vCPU-hours.", "Its runs, timed or not, include those on the perfect crystal, but not any shared ones behind its element's energy."]}}